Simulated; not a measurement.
{"formula": "CsLuS2", "space_group": "R-3m", "property": "shifts of the vibrations at Γ with pressure", "method": {"name": "harmonic modes at Γ, from force constants by displacements in r²SCAN+rVV10, in cells with 2% less and more volume, with the shape and atoms relaxed", "program": "The DFT code, with our own scripts for the modes and their slopes", "known_error": "In our tests on 14 insulators without moments, half of 62 measured slopes, all under 10 cm⁻¹ per GPa, were met within 0.4, and nine in ten within 1.1."}, "notes": ["A Grüneisen parameter is −d ln ν/d ln V, and a slope is that times the frequency over the bulk modulus, both at zero pressure and 0 K.", "In our tests, two codes' Grüneisen parameters differed by up to 0.15 for lines above 170 cm⁻¹, and mostly by up to 0.4 for those from 90 to 150, and none under 90 was compared. For a line near 90 cm⁻¹ that pressure softens fast, they were −5.9 and −4.4.", "Polar modes are taken at their transverse frequencies.", "The remaining notes are on the crystal's structure and ground state.", "The gap in r²SCAN+rVV10 is typically 20 to 30% too narrow, by our tests."], "structure": {"cell": {"a": 3.97, "c": 23.994}, "sites": [["Cs", "3a", 0, 0, 0], ["Lu", "3b", 0, 0, 0.5], ["S", "6c", 0, 0, 0.2267]], "relaxed_in": "r²SCAN+rVV10", "starting_structure": "a calculated one from the Materials Project"}, "values": {"highest_mode_slope_cm-1_per_GPa": 6.1, "highest_mode_gruneisen_parameter": 1.05, "least_gruneisen_parameter_of_modes_from_50_cm-1": 1.05, "modes": [{"frequency_cm-1": 59, "symmetry": "Eu", "allowed_in": "infrared", "gruneisen_parameter": 2.1, "slope_cm-1_per_GPa": 2.5, "kinetic_energy_and_motion": "Cs 63%, Lu 33%"}, {"frequency_cm-1": 108, "symmetry": "A2u", "allowed_in": "infrared", "gruneisen_parameter": 2.5, "slope_cm-1_per_GPa": 5.4, "kinetic_energy_and_motion": "Cs 64%, Lu 26%"}, {"frequency_cm-1": 178, "symmetry": "Eu", "allowed_in": "infrared", "gruneisen_parameter": 1.74, "slope_cm-1_per_GPa": 6.2, "kinetic_energy_and_motion": "S 79%, Lu 20%; stretches Lu–S"}, {"frequency_cm-1": 219, "symmetry": "Eg", "allowed_in": "Raman", "gruneisen_parameter": 1.11, "slope_cm-1_per_GPa": 4.9, "kinetic_energy_and_motion": "S 100%; stretches Lu–S"}, {"frequency_cm-1": 241, "symmetry": "A2u", "allowed_in": "infrared", "gruneisen_parameter": 1.18, "slope_cm-1_per_GPa": 5.7, "kinetic_energy_and_motion": "S 73%, Lu 27%; stretches Lu–S"}, {"frequency_cm-1": 289, "symmetry": "A1g", "allowed_in": "Raman", "gruneisen_parameter": 1.05, "slope_cm-1_per_GPa": 6.1, "kinetic_energy_and_motion": "S 100%"}], "bulk_modulus_GPa": 50, "percent_change_of_axes_for_1_percent_of_volume": {"a": 0.36, "c": 0.29}}, "ground_state": {"method": "r²SCAN+rVV10", "program": "dft", "energy_above_hull_meV_per_atom": 0, "magnetic_order": "none"}, "notes_on_the_results": {"notes": ["A separate calculation of its harmonic spectrum, by frozen waves, found no imaginary mode at its own wavevectors."]}, "run_times": {"this_property": ["r²SCAN+rVV10 relaxation in a fixed cell, 5 runs (4 atoms, 432 k-points): from 9 s (1 step) to 14 s (3 steps) on 4 vCPUs (AMD EPYC), summing to 58 s.", "r²SCAN+rVV10 finite-difference Γ-point phonons with their ground state, 3 runs (4 atoms, 100 k-points): 37 to 54 s each on 4 vCPUs (Intel Xeon), summing to 2.1 min.", "Together these used 12 vCPU-minutes."]}}